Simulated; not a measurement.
{"formula": "ScAg2In", "space_group": "P6_3/mmc", "property": "electric field gradients and quadrupole couplings", "method": {"name": "r²SCAN", "program": "dft", "known_error": "In our tests on 74 crystals, 83 quadrupole couplings of various elements lay typically 10% from the measured ones, and within 25% four times in five, though small ones can be far off."}, "notes": ["The gradients are for atoms at rest. Vzz is the tensor's principal value of largest size. A coupling is the size of eQVzz/h, for the isotope's tabulated quadrupole moment Q (Stone, IAEA, INDC(NDS)-0833, 2021).", "Spin–orbit coupling is left out, which can move the gradients at and beside In. In our tests it moved some heavy elements' by next to nothing, and Bi's in Bi₂Se₃ by over half."], "caution": "Some of these results are doubtful; see the notes after them.", "values": {"sites": {"Sc": {"Vzz_1e21_V_per_m2": -1.4, "asymmetry": 0.0, "isotope": "45Sc", "quadrupole_coupling_size_MHz": 7.47, "highest_NQR_line_MHz": 1.6}, "Ag": {"Vzz_1e21_V_per_m2": -2.32, "asymmetry": 0.0}, "In": {"Vzz_1e21_V_per_m2": 17.4, "asymmetry": 0.0, "Vzz_axis": "along c", "isotope": "115In", "quadrupole_coupling_size_MHz": 324, "highest_NQR_line_MHz": 54.1}}}, "structure": {"cell": {"a": 4.655, "c": 8.619}, "sites": [["Sc", "2c", "1/3", "2/3", 0.25], ["Ag", "4f", "1/3", "2/3", 0.5905], ["In", "2a", 0, 0, 0]], "relaxed_in": "r²SCAN", "starting_structure": "a calculated one from the Open Quantum Materials Database"}, "ground_state": {"method": "r²SCAN", "program": "dft", "energy_above_hull_meV_per_atom": 77, "magnetic_order": "none"}, "notes_on_the_results": {"notes": ["By Löwdin's projections, In's p orbital along the axis of Vzz holds 0.80 electrons, and the two across it 1.03 each on average. These counts move charge from anions to cations, so they compare only between sites with like neighbours, and to about 0.03 electron. In our tests such counts followed large changes of a gradient, but not always those of about 10%.", "At Sc and Ag, a coarser mesh of k-points may change the gradient by up to a quarter, or by 0.04 × 10²¹ V/m² where it is small.", "The remaining notes are on the crystal's structure and ground state.", "The crystal lies 77 meV per atom above another structure of this formula, a measured one (COD 1509650) in space group Fm-3m."]}, "run_times": {"this_property": ["r²SCAN single point with electric field gradients (8 atoms, 3,000 k-points): 6 s on 16 vCPUs (AMD EPYC).", "r²SCAN single point with electric field gradients (8 atoms, 1,568 k-points): 35 s on 4 vCPUs (Intel Xeon).", "r²SCAN single point (8 atoms, 726 k-points): 22 s on 4 vCPUs (Intel Xeon).", "Together these used 5.4 vCPU-minutes."]}}